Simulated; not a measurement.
{"formula": "Ca2FeRhO6", "space_group": "P-1", "property": "relaxed structure and formation energy", "method": {"name": "r²SCAN", "program": "dft", "known_error": "On oxides and halides in our tests, it missed measured formation enthalpies by 0.07 eV per atom and volumes by 1% on average. Its competing phases and elements may have used any of our builds. Put on one zero, their energies agreed within 0.13 meV per atom in nine of ten, but about one magnetic run in fifty ended in another state."}, "notes": ["A learned potential took the relaxation's first steps, and DFT finished it. No distortion of lower symmetry was looked for, except any that an order of spins or orbitals brings, so the crystal may be unstable against one.", "The hull is built from a list of measured and predicted phases of these elements, in the same method. Most of those were relaxed by a learned potential and then loosely by DFT, which in a few left the potential's cell as it was.", "In our tests the cohesive energies of 22 transition metals missed by 0.4 eV per atom on average, and a compound carries its elements' errors in proportion.", "The states at the Fermi level are averaged over about 0.1 eV.", "A label such as Ca1 counts that element's sites, in the structure's order.", "Without a U, r²SCAN can turn an insulating oxide or halide with moments into a metal.", "The calculation leaves out spin–orbit coupling, which is strong on Rh, and can change or remove the moments, and with them the order and any gap.", "r²SCAN can give a metal moments that are too large, or that the real one lacks, and can choose the wrong order."], "caution": "Some of these results are doubtful; see the notes after them.", "structure": {"cell": {"a": 5.351, "b": 5.4, "c": 9.285, "alpha": 74.02, "beta": 73.58, "gamma": 61.05}, "sites": [["Ca", "2i", 0.1319, 0.1226, 0.6137], ["Ca", "2i", 0.3566, 0.3963, 0.8642], ["Fe", "1a", 0, 0, 0], ["Fe", "1h", 0.5, 0.5, 0.5], ["Rh", "2i", 0.2598, 0.2435, 0.2434], ["O", "2i", 0.1188, 0.5844, 0.0908], ["O", "2i", 0.1339, 0.6611, 0.6451], ["O", "2i", 0.2312, 0.0232, 0.1108], ["O", "2i", 0.2967, 0.4522, 0.3716], ["O", "2i", 0.3182, 0.871, 0.8427], ["O", "2i", 0.4041, 0.8905, 0.3914]], "relaxed_in": "r²SCAN", "before_relaxation": {"source": "a calculated one from the Alexandria database", "space_group": "R-3", "cell": {"a": 5.548, "c": 13.198}, "sites": [["Ca", "6c", 0, 0, 0.252], ["Fe", "3a", 0, 0, 0], ["Rh", "3b", 0, 0, 0.5], ["O", "18f", 0.0041, 0.419, 0.2506]]}}, "values": {"formation_energy_eV_per_atom": -2.042, "energy_above_hull_meV_per_atom": 55, "cohesive_energy_eV_per_atom": 5.17, "band_gap_eV": 0.0, "states_at_fermi_level_per_eV_per_atom": 0.3, "unenhanced_sommerfeld_coefficient_mJ_per_K2_per_mol_of_atoms": 0.7, "density_g_per_cm3": 5.01, "volume_Å3_per_atom": 11.11, "magnetic_order": "ferrimagnetic", "kind_of_order_is_decided_in_this_method": false, "net_moment_μB_per_formula_unit": 2.0, "dimensions_of_bonding": 3, "is_polar": false, "nearest_neighbours_Å": {"Fe–O": 1.88, "Rh–O": 1.95, "Ca–O": 2.28}, "neighbours": {"Ca1 and Ca2": "10 O at 2.28 to 3.01 Å [more O from 3.13 Å]", "Fe1": "6 O (4 at 1.88 and 2 at 2.01 Å) [FeO₆ octahedron, angles 86 to 94°]", "Fe2": "6 O (2 at 1.95, 2 at 1.96 and 2 at 1.98 Å) [FeO₆ octahedron]", "Rh": "6 O (3 at 1.95, 1 at 1.96 and 2 at 2.01 Å) [RhO₆ octahedron, angles 84 to 95°]", "O1 and O5": "1 Rh at 1.95 to 2.01 Å, 1 Fe at 1.88 to 2.01 Å (Rh–O–Fe 150 to 155°) and 3 Ca (2 at 2.34 to 2.43 and 1 at 3.00 to 3.01 Å)", "O2 and O6": "1 Rh at 1.95 to 1.96 Å, 1 Fe at 1.95 to 1.98 Å (Rh–O–Fe 162°) and 4 Ca (2 at 2.39 to 2.44 and 2 at 2.82 to 3.01 Å)", "O3 and O4": "1 Fe at 1.88 to 1.96 Å, 1 Rh at 1.95 to 2.01 Å (Fe–O–Rh 147 to 154°) and 3 Ca (1 at 2.28 to 2.33 and 2 at 2.66 to 2.92 Å)"}, "shortest_distances_of_other_pairs_Å": {"Ca–Rh": 3.2, "Ca–Fe": 3.2, "Ca–Ca": 3.64, "Fe–Rh": 3.73}, "lowest_mixture_of_other_formulas": [{"formula": "CaFeO3", "space_group": "Pnma", "share_of_atoms": 0.5, "formation_energy_eV_per_atom": -2.275, "structure_is_from": "the Materials Project"}, {"formula": "CaRhO3", "space_group": "Cmcm", "share_of_atoms": 0.5, "formation_energy_eV_per_atom": -1.919, "structure_is_from": "the Materials Project"}], "energy_above_that_mixture_meV_per_atom": 55}, "notes_on_the_results": {"notes": ["The crystal's relaxation began in space group R-3 with 10 atoms in the primitive cell, and didn't keep that symmetry.", "Through its 10 O, Ca1 shares faces with 4 Ca, 2 Fe and 2 Rh, edges with 2 Ca, 2 Fe and 2 Rh, and corners with 8 Ca. Through its 10 O, Ca2 shares faces with 2 Ca, 2 Fe and 2 Rh, edges with 4 Ca, 2 Fe and 2 Rh, and corners with 8 Ca. Through its 6 O, Fe1 shares faces with 2 Ca, edges with 6 Ca, and corners with 6 Rh. Through its 6 O, Fe2 shares faces with 6 Ca, edges with 2 Ca, and corners with 6 Rh. Through its 6 O, Rh shares faces with 4 Ca, edges with 4 Ca, and corners with 6 Fe.", "The formation energy is relative to fcc Ca, ferromagnetic bcc Fe, fcc Rh and O₂ molecules.", "Another structure of this formula, one from Alexandria in space group P2_1/c, lies 17 meV per atom below the crystal. That structure has a formation energy of −2.059 eV per atom and 10.8 Å³ per atom, and is listed with 20 atoms in its primitive cell. On its own mesh of k-points, that structure's gap is 0.2 eV in r²SCAN (a full calculation may find another magnetic order, and a gap that differs by about 1 eV).", "The magnetic order is undecided, since the states that were compared may fill their orbitals differently."]}, "run_times": {"relaxation_and_ground_state": ["The learned potential PET-OMat, first guess at the structure, which DFT may not use (10 atoms): 13 s on 4 vCPUs (AMD EPYC).", "r²SCAN single point, 5 runs (10 atoms): from 9 s (6×6×6 k-mesh, light settings) to 19 s (6×6×6 k-mesh, spin-polarised, light settings) on 4 vCPUs (Intel Xeon), summing to 70 s.", "r²SCAN single point, 15 runs (spin-polarised): from 5 s (20 atoms, 108 k-points, light settings) to 2.1 min (40 atoms, 216 k-points) on 16 vCPUs, summing to 5.6 min.", "r²SCAN relaxation, 7 runs (spin-polarised): from 14 s (10 atoms, 7×7×7 k-mesh, 9 steps) to 8.1 min (40 atoms, 96 k-points, 12 steps) on 16 vCPUs, summing to 16 min.", "r²SCAN single point with band energies, 3 runs (20 atoms, 450 k-points, spin-polarised): from 42 s (bands at 52 k-points) to 3.5 min (bands at 436 k-points) on 16 vCPUs, summing to 5.6 min.", "Together these used 7.3 vCPU-hours."]}}